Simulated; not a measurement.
{"formula": "Na2PdCl4", "space_group": "P4/ncc", "property": "surface energy and band edges", "of": {"face": "(1 0 0)", "termination": "Cl, with Na at 0.41 Å beneath it as cut"}, "method": {"name": "r²SCAN on a slab, with HSE06 for the band edges that are marked so", "program": "our DFT code", "known_error": "In our tests on ten faces, ionisation energies were on average 0.4 eV off in HSE06 and 0.8 in r²SCAN, and up to 1.1 and 1.7 too low (MgO), and seven faces' affinities 0.3 and 0.4 eV off on average, and up to 0.9 and 1.2; the surface energy is untested."}, "notes": ["The cut breaks 16.8 Na–Cl (2.79 to 2.81 Å) bonds per nm², for the two new faces together.", "The slab is bare and stoichiometric. A learned potential (PET-OMat) chose its cut and starting positions, from which r²SCAN relaxed it, with its middle held. A reconstruction may have been missed.", "The remaining notes are on the crystal's structure and ground state.", "In our tests on compounds of Rh, Ir, Pd, Pt or Au with oxygen or a halogen, the gap in r²SCAN was typically 30 to 50% narrower than HSE06's, which may itself be too wide."], "caution": "Some of these results are doubtful; see the notes after them.", "structure": {"origin_choice": 2, "cell": {"a": 9.597, "c": 7.437}, "sites": [["Na", "8f", 0.0571, 0.9429, 0.25], ["Pd", "4c", 0.25, 0.25, 0.0663], ["Cl", "16g", 0.0144, 0.1947, 0.0707]], "relaxed_in": "r²SCAN", "starting_structure": "a measured one from the Crystallography Open Database", "slab": {"atoms": 84, "thickness_A": 28.8, "surface_cell": {"a": 7.44, "b": 9.6, "gamma": 90.0}}}, "values": {"surface_energy_J_per_m2": 0.29, "ionisation_energy_eV": 5.36, "electron_affinity_eV": 3.89, "ionisation_energy_hse06_eV": 6.34, "electron_affinity_hse06_eV": 3.43, "gap_at_face_eV": 1.46, "tensile_surface_stress_averaged_over_directions_N_per_m": -0.2, "outer_atoms_move_out_from_slab_middle_A": {"Cl": -0.03}}, "ground_state": {"method": "r²SCAN", "program": "our DFT code", "energy_above_hull_meV_per_atom": 0, "magnetic_order": "none"}, "notes_on_the_results": {"notes": ["Relaxing moves Na atoms by up to 1.1 Å, so the values are of a face that has rearranged, and may no longer end as it was cut.", "The remaining notes are on the crystal's structure and ground state.", "Only estimates put some other structures of this formula higher, so one may still be lower. They rest on stored DFT results in ABINIT's r²SCAN, shifted by a fit to the scale of our DFT code's r²SCAN. Only the shift depends on structures that a learned potential relaxed."]}, "run_times": {"this_property": ["The learned potential PET-OMat, first guess at the structure, which DFT may not use (28 atoms): 13 s on 4 vCPUs (AMD EPYC).", "The learned potential PET-OMat, screening and relaxations of candidate slabs, 4 runs: from 1.9 min (at most 128 atoms, 1 face) to 6.9 min (at most 200 atoms, 1 face) on 16 vCPUs, summing to 18 min.", "Our DFT code, r²SCAN relaxation in a fixed cell, 6 runs (cell with vacuum): from 17 s (56 atoms, 4 k-points, 4 steps) to 73 s (84 atoms, 4 k-points, 5 steps) on 16 vCPUs, summing to 3.6 min.", "Our DFT code, r²SCAN single point, 9 runs (cell with vacuum): from 9 s (56 atoms, 4 k-points) to 72 s (84 atoms, 6 k-points) on 16 vCPUs, summing to 3.6 min.", "Our DFT code, r²SCAN single point, 3 runs (28 atoms): from 13 s (3×3×3 k-mesh) to 25 s (30 k-points) on 4 vCPUs (AMD EPYC), summing to 52 s.", "Our DFT code, r²SCAN single point with band energies, 3 runs (84 atoms, cell with vacuum): from 42 s (9 k-points, bands at 14 k-points) to 63 s (6 k-points, bands at 14 k-points) on 16 vCPUs (AMD EPYC), summing to 2.5 min.", "Our DFT code, r²SCAN single point with band energies, 2 runs (28 atoms, bands at 1 k-point): 18 s (3×3×3 k-mesh) and 23 s (36 k-points) on 4 vCPUs (Intel Xeon).", "Our DFT code, HSE06 single point with band energies (28 atoms, 36 k-points, bands at 1 k-point): 40 s on 32 vCPUs (AMD EPYC).", "Our DFT code, HSE06 single point, 3 runs (56 atoms, cell with vacuum): from 68 s (2 k-points) to 4.1 min (4 k-points) on 16 vCPUs, summing to 8.3 min.", "Together these used 10 vCPU-hours.", "These runs were for 3 cuts of its faces together."]}}